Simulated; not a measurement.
{"formula": "ZrAu6In", "space_group": "Pmm2", "property": "Bader charges", "method": {"name": "r²SCAN, with Bader's analysis of the density", "program": "our DFT code", "known_error": "In our tests on over 100 crystals, our DFT code's and VASP's mean charges of an element differed by 0.01 e in the median, and by about 0.3 e at most, in perchlorates, where our DFT code's match a calculation with all the electrons."}, "notes": ["Sites are numbered by element in the order of the structure's list, and are given only where an element's atoms differ by 0.05 e or more.", "A Bader charge is not an oxidation state: in a salt it's usually smaller, and in an alloy it also counts how the atoms share the space.", "Our own script averages the atoms' charges, and gives any maximum of the density on a bond between two like atoms of a non-metal or metalloid to those atoms.", "Electrons between the atoms, as in an electride, count as an atom's unless the density has a maximum there.", "The values leave out spin–orbit coupling."], "values": {"mean_charges_e": {"Zr": 1.86, "Au": -0.48, "In": 1.0}, "charges_of_unlike_sites_e": {"Au1": -0.53, "Au2": -0.46, "Au3": -0.49, "Au4": -0.44}, "mean_basin_volumes_Å3": {"Zr": 13.0, "Au": 19.7, "In": 15.1}}, "structure": {"cell": {"a": 4.911, "b": 5.908, "c": 5.051}, "sites": [["Zr", "1a", 0, 0, 0], ["Au", "1b", 0, 0.5, 0.0024], ["Au", "1c", 0.5, 0, 0.6946], ["Au", "2g", 0, 0.2501, 0.4999], ["Au", "2h", 0.5, 0.245, 0.1837], ["In", "1d", 0.5, 0.5, 0.6837]], "relaxed_in": "r²SCAN", "starting_structure": "a calculated one from the Open Quantum Materials Database"}, "ground_state": {"method": "r²SCAN", "program": "our DFT code", "energy_above_hull_meV_per_atom": 54, "magnetic_order": "none"}, "run_times": {"this_property": ["Our DFT code, r²SCAN single point with Bader charges (8 atoms, 588 k-points): 59 s on 4 vCPUs (Intel Xeon)."]}}